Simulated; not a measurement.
{"formula": "Ca3ZnAl4", "space_group": "Pmmn", "property": "plasma frequency and Fermi velocity", "method": {"name": "r²SCAN", "program": "The DFT code and BoltzTraP2 26.3.1", "known_error": "In our tests on 28 metals, its plasma frequencies missed the measured ones by 13% in the median and were mostly too high, most of all in the magnets Fe and FeSn, at 1.7 and 2.6 times the measured."}, "notes": ["BoltzTraP2 interpolated the bands from 616 irreducible k-points. The sums over the Fermi surface are at 300 K, without spin–orbit coupling. The plasma frequency is Drude's, unscreened. All electrons are taken to have one mean free path λ, which isn't calculated. Correlations that make electrons heavier are left out."], "structure": {"origin_choice": 2, "cell": {"a": 5.707, "b": 11.486, "c": 6.017}, "sites": [["Ca", "2a", 0.25, 0.25, 0.0388], ["Ca", "4e", 0.25, 0.5066, 0.6844], ["Zn", "2b", 0.25, 0.75, 0.8212], ["Al", "4e", 0.25, 0.6272, 0.1806], ["Al", "4f", 0.009, 0.25, 0.5314]], "relaxed_in": "r²SCAN", "starting_structure": "a calculated one from the Alexandria database"}, "values": {"plasma_frequency_eV": 2.59, "rms_fermi_velocity_1e5_m_per_s": 5.23, "resistivity_times_mean_free_path_1e-16_ohm_m2": 42.0, "lowest_plasma_frequency_eV": 1.73, "highest_plasma_frequency_eV": 3.26, "resistivity_times_mean_free_path_along_best_axis_1e-16_ohm_m2": 33.1, "resistivity_times_mean_free_path_along_worst_axis_1e-16_ohm_m2": 71.9}, "ground_state": {"method": "r²SCAN", "program": "dft", "energy_above_hull_meV_per_atom": 49, "magnetic_order": "none"}, "notes_on_the_results": {"notes": ["The plasma frequency is 3.26 eV along a, 2.56 along c and 1.73 along b, with a root mean square of 2.59. On their own k-mesh, these sums have 0.23 states per eV and atom at the Fermi level.", "The resistivity times λ is 33.1 × 10⁻¹⁶ Ω m² along a, 36.7 along c and 71.9 along b, with a harmonic mean of 42.0."]}, "run_times": {"this_property": ["r²SCAN single point with band energies, 7 runs (16 atoms, 144 k-points): from 12 s (bands at 105 k-points) to 43 s (bands at 616 k-points) on 16 vCPUs (AMD EPYC), summing to 2.8 min.", "BoltzTraP2, band interpolation and Boltzmann transport, 4 runs (16 atoms, 6 bands): from 3 s (42 irreducible k-points) to 4 s (616 irreducible k-points) on 4 vCPUs (AMD EPYC), summing to 15 s.", "Together these used 46 vCPU-minutes."]}}